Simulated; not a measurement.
{"fragment": "Si2Cl6", "formula": "Si2Cl6", "covered_by": "(Cp)*, 5 in the cell, or 3.4 a nm²", "abbreviations": {"Cp": "cyclopentadienyl, C5H5"}, "face": "CoSi₂(111)", "about": "Part of a network of reactions for the thermal atomic layer deposition of CoSi2 on itself. The slab was cut from the crystal at rev-vdW-DF2's lattice (a = 5.349 Å), and is 10.7 Å thick, with its lowest 50% of atoms held and Si outermost. In rev-vdW-DF2 it had the lowest surface energy of 18 endings of 9 low-index faces that aren't polar, each in its smallest cell, at chemical potentials midway between those of the film's equilibria with its two neighbouring solids. In rev-vdW-DF2's tests of this slab with Cl, CO and an adatom, a finer k-mesh than the energies' moved an energy of adsorption by up to 0.02 eV (1.6%), a wider cell (where the site was the same) by 0.01 eV (1.2%), and more held layers by 0.09 eV (7.5%), where the percentages are of those energies' mean size.", "method": "Plane-wave PAW DFT in our DFT code. rev-vdW-DF2 made the structures and vibrations, from starts that learned potentials proposed, and r²SCAN+rVV10, optB88-vdW and RPBE are single points on those structures. optB88-vdW is close kin to rev-vdW-DF2, so their agreement shows little. RPBE has no dispersion, so it binds large fragments too weakly, to the slab and to each other. A star marks what is adsorbed. Energies are electronic, with no zero-point energy unless they say so. PET-MAD ran with D3 dispersion. The slab is Co48Si96, with its lowest 72 atoms held, in a cell of 1.49 nm² by 32.5 Å, with a dipole correction. Its k-mesh is 2×2 shifted for structures and 3×3 shifted for energies, which are extrapolated from a Gaussian smearing of 0.2 eV. Each energy had a search for lower electronic states. rev-vdW-DF2's also tested for a magnet, and the other methods have spin only where it found one. In a bond or a structure the slab's atoms are marked (s) and the layer's (l), and z is from the slab's highest atom under the layer alone. Atoms count as bonded within 1.22 times the sum of their covalent radii plus 0.1 Å, and hollows of different stacking aren't told apart. Wavenumbers are with the slab held still, so by the reduced mass the stretch of a bond to one of its atoms is too low, by up to about half where that atom is much the lighter. The layer is held still too, so the stretch of a heavy atom's bond to one of its light atoms can be several times too low. The layer's copies are spectators, and whatever the equation names is added to them. Every structure has that same count, which stay whole on the slab but are arranged anew, and its energy is taken against the layer alone, as its own search arranged it, which needn't be the lowest way. What is added can squeeze the spectators into the rest of a small cell, which can cost more than on a wide face at this coverage. Only a metal atom that is added, bare or in a complex, may bond to spectators, and not if one of its ligands is their like. Any other bond to one counts as another species, and so as another step. Whether such a layer would form, or last at a process's temperature, isn't tested here.", "the_layer_alone_in_rev-vdW-DF2": {"copies_by_their_bonds": {"C to 1 Si": 2, "C to 1 Co (×2); C to 1 Si": 2, "C to 1 Si (×3)": 1}}, "known_errors": ["Against 9 binding energies of H, O and small molecules on Ru, Rh and Ir, derived from measurements, the mean absolute error was 0.33 eV (29% of the mean size) in rev-vdW-DF2, 0.49 (43%) in r²SCAN+rVV10, 0.33 (29%) in optB88-vdW and 0.29 (25%) in RPBE. In rev-vdW-DF2, all of them were too strong. RPBE's error is mostly that of NH₃ and two alkanes, which it binds too weakly or not at all. In rev-vdW-DF2, 7 differences between them of over 0.2 eV (0.61 on average) were 25% off, and 100% had the right sign. So rev-vdW-DF2 missed our pass mark (0.2 eV and 25%, with differences under 50% off and 85% right in sign). Trends between faces are barely tested. No measured case had a halogen, a precursor or a large ligand, or was on Mo or a compound.", "That check is of clean faces. Among spectators only two values were checked, water's binding among O on Ru and CO's barrier to burning among O on Rh (with 0.44 of a layer, against the measured 0.5), and the mean absolute error was 0.18 eV (20% of the mean size) in rev-vdW-DF2, 0.33 (37%) in r²SCAN+rVV10, 0.18 (21%) in optB88-vdW and 0.27 (30%) in RPBE. These are too few for a pass.", "A lower arrangement may exist. A fragment that is no step's reactant has seldom had such a start.", "Of 161 random states and tops on covered faces, a search twice as long from another seed found one lower by over 0.1 eV for 29 (18%), by 1.12 eV at most, and only a higher one for 25. It found one for 1 of the 2 that had none.", "In 14 random cases with no spin in the narrower cells, VASP's r²SCAN+rVV10 gave the saddles' heights over their two ends within 0.008 eV of this program's on average (1.0% of their mean size), and 0.04 eV at worst."], "search": "The learned potential PET-MAD relaxed 112 starts, and then 64 changes to the lowest. The starts brought the free molecule down onto the layer or into a hole in it, or took its poses from the clean face, so a lower form may lie behind a barrier. Another learned potential relaxed the lowest again. DFT relaxed 5 of the proposed structures.", "reaction": "Si2Cl6(g) → Si2Cl6*", "its_energy_eV": {"covered": {"rev-vdW-DF2": -0.55, "r²SCAN+rVV10": -0.62, "optB88-vdW": -0.78, "RPBE": 0.58, "range": "1.36 eV, 215% of their mean size (0.23 eV without RPBE)", "signs": "differ, but only by RPBE's"}, "clean": {"rev-vdW-DF2": -0.49, "r²SCAN+rVV10": -0.51, "optB88-vdW": -0.65, "RPBE": 0.37}}, "rise_from_the_clean_face_eV": {"rev-vdW-DF2": -0.06, "r²SCAN+rVV10": -0.11, "optB88-vdW": -0.13, "RPBE": 0.2, "range": "0.33 eV, 264% of their mean size (0.07 eV without RPBE)", "signs": "differ, but only by RPBE's"}, "in_rev-vdW-DF2": {"bonded": "it lies clear of the slab", "bonded_on_the_clean_face": "no bond to the slab", "bonds_to_the_slab_Å": "none, and the nearest contact is 3.57 Å", "own_bonds_Å": {"Cl1–Si2": 2.05, "Si2–Cl3": 2.05, "Si2–Cl4": 2.05, "Si2–Si5": 2.34, "Si5–Cl6": 2.05, "Si5–Cl7": 2.04, "Si5–Cl8": 2.05}, "bader_charge_e": -0.03, "bader_charges_e": {"Cl1": -0.72, "Si2": 2.12, "Cl3": -0.72, "Cl4": -0.72, "Si5": 2.17, "Cl6": -0.73, "Cl7": -0.71, "Cl8": -0.72}, "work_function_eV": {"the_layer_alone": 4.11, "with_it": 4.11}, "wavenumbers_cm-1": "13 17 25 25 31 42 61 62 74 119 120 130 165 167 197 198 226 329 431 557 563 575 577 596", "to_the_nearest_spectators_Å": ["Cl6–H(l) 2.71", "Cl6–H(l) 2.73", "Cl6–H(l) 2.96"], "structure_Å": "Cl1 0.00 0.00 6.10; Si2 2.01 0.03 6.52; Cl3 2.28 0.13 8.55; Cl4 2.86 -1.69 5.80; Si5 2.93 1.90 5.47; Cl6 2.53 1.70 3.47; Cl7 4.94 2.05 5.79; Cl8 1.98 3.59 6.16; H(l) 0.03 0.80 2.96; H(l) 4.74 1.23 1.93; H(l) 1.36 -0.93 2.78"}, "notes": ["Some of the clean face's values are from a cell of another width."], "run_times": ["a search for a fragment's layers with the learned potential PET-MAD (244 atoms): 6,794 s on 16 vCPUs (AMD EPYC).", "anneals by molecular dynamics, and relaxations with a learned potential, and not DFT (194 atoms): 137 s on one shared H100.", "relaxations with a learned potential, and not DFT, 2 runs (194 to 202 atoms): 3 s each on one shared H100.", "rev-vdW-DF2 relaxation of a slab in our DFT code, 10 runs (194 to 202 atoms): 364 to 969 s each on 16 vCPUs (AMD EPYC, Intel Xeon).", "rev-vdW-DF2 single point on a slab in our DFT code, with a search for lower electronic states, 3 runs (194 atoms): 53 to 946 s each on 16 vCPUs (AMD EPYC).", "a search for a fragment's poses with the learned potential PET-MAD (152 atoms): 1,192 s on 16 vCPUs (Intel Xeon).", "a search for a fragment's poses among spectators with the learned potential PET-MAD (202 atoms): 1,663 s on 16 vCPUs (Intel Xeon).", "r²SCAN+rVV10 single point on a slab in our DFT code, with a search for lower electronic states (194 atoms): 371 s on 16 vCPUs (AMD EPYC).", "optB88-vdW single point on a slab in our DFT code, with a search for lower electronic states (194 atoms): 406 s on 16 vCPUs (Intel Xeon).", "RPBE single point on a slab in our DFT code, with a search for lower electronic states (194 atoms): 237 s on 16 vCPUs (Intel Xeon).", "rev-vdW-DF2 single point on a slab in our DFT code, with a search for lower electronic states (202 atoms): 425 s on 32 vCPUs (AMD EPYC).", "rev-vdW-DF2 force constants of an adsorbate by finite differences in our DFT code, 2 runs (202 atoms): 1,145 to 1,286 s each on 16 vCPUs (Intel Xeon).", "r²SCAN+rVV10 single point on a slab in our DFT code, with a search for lower electronic states (202 atoms): 241 s on 32 vCPUs (AMD EPYC).", "optB88-vdW single point on a slab in our DFT code, with a search for lower electronic states (202 atoms): 80 s on 32 vCPUs (AMD EPYC).", "RPBE single point on a slab in our DFT code, with a search for lower electronic states (202 atoms): 55 s on 32 vCPUs (AMD EPYC)."]}